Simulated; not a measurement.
{"material": "amorphous Ti₀.₉B₀.₁O₁.₉₅ on 4H-SiC", "family": "amorphous insulators on GaN and silicon carbide", "design": {"channel": "4H-SiC", "host": "Ti", "guest": "B", "share": 0.1, "nitrogen": 0}, "what": "one periodic stack of amorphous Ti₀.₉B₀.₁O₁.₉₅ and 4H-SiC(0001), with two interfaces", "formula": "Ti31B4C120H24O80Si120", "method": "Quenched from the melt with the learned potential PET-MAD, and partly relaxed in r²SCAN with the channel's inner planes held. The barriers use this stack's line-up, HSE06 edges for the channel, and dielectric-dependent PBE0 edges for the vibrating glass. The channel is two mirrored halves, whose backs are capped with hydrogen and face each other across a gap.", "check_against_measurements": {"summary": "Barriers for holes were compared with 18 photoemission values from three groups, mostly of simple oxides on GaN. A change of insulator within one group's values was 0.63 eV off, against 1.03 eV for predicting no change, but among the metal oxides alone it was hardly better than predicting no change. Barriers for electrons failed the same check (1.6 eV off, no better than no change), and oxynitrides, the interface's own dipole and the other properties are unchecked.", "properties": {"barrier for holes": {"bar": "missed, with an error in a change of 0.63 eV, where 0.5 was allowed and predicting no change gives 1.03", "least_change_taken_as_resolved": "0.65 eV"}}, "failed": {"barrier for electrons": "an error in a change of 1.63 eV, against a bar of 0.50 and 1.60 for predicting no change"}}, "known_limit": "Against 12 measured cases on GaN and SiC, ten of this method's conduction edges were within about 0.8 eV, as often high as low. MgO's was about 3 eV too low, and that of an oxide of Al and Ti 1.5 eV too high. So a change in the barrier for electrons between insulators was no better than predicting none.", "caveats": ["By our own rule, a cell is partly crystallised if its cations' strongest Bragg peak is over half a perfect crystal's. Glassy ones have 0.15 to 0.4 of it, and some lie between.", "The hybrid's gaps of these glasses can miss those of real films by about 2 eV either way. Silica's is 9.9 eV against a measured 8.9 (Afanas'ev and Stesmans, 2000), and MgO's barriers on GaN are 2.3 eV for holes and 0.1 for electrons, against a measured 1.2 and 2.8 (Supardan and colleagues, 2019)."], "quench_ps": 14.1, "partly_crystallised": false, "strongest_bragg_peak_of_the_cations": 0.237, "barriers_ev": {"electrons": -0.719, "holes": 2.25}, "r2scan_gap_at_one_k_point_ev": 1.456, "largest_force_left_ev_angstrom": 0.042, "structure_from_learned_potential": {"lattice_angstrom": [[9.228, 5.328, 0.0], [-9.228, 5.328, 0.0], [0.0, 0.0, 45.468]], "sites_fractional": [["Si", 0.9997, 0.5054, 0.6021], ["Si", 0.1657, 0.8391, 0.6024], ["Si", 0.0014, 0.0028, 0.6038], ["Si", 0.1618, 0.3335, 0.6039], ["Si", 0.3356, 0.6752, 0.6024], ["Si", 0.3342, 0.1693, 0.6029], ["Si", 0.5013, 0.5062, 0.6042], ["Si", 0.666, 0.8334, 0.6034], ["Si", 0.4983, 0.0002, 0.6011], ["Si", 0.6718, 0.338, 0.6046], ["Si", 0.8317, 0.6705, 0.6004], ["Si", 0.8265, 0.1666, 0.604], ["C", 0.1672, 0.6715, 0.5891], ["C", 0.333, 0.003, 0.5882], ["C", 0.1671, 0.1701, 0.5893], ["C", 0.3311, 0.5028, 0.5907], ["C", 0.5023, 0.8361, 0.5879], ["C", 0.5024, 0.3377, 0.591], ["C", 0.6646, 0.6687, 0.588], ["C", 0.8336, 0.0023, 0.5904], ["C", 0.6636, 0.1693, 0.589], ["C", 0.8328, 0.5025, 0.5881], ["C", 0.9996, 0.8372, 0.5883], ["C", 0.9963, 0.3347, 0.5898], ["Si", 0.1667, 0.6676, 0.5474], ["Si", 0.3331, 0.0006, 0.5471], ["Si", 0.1666, 0.1672, 0.5477], ["Si", 0.3329, 0.5003, 0.5482], ["Si", 0.5007, 0.8336, 0.547], ["Si", 0.5008, 0.3343, 0.5484], ["Si", 0.6659, 0.6669, 0.5472], ["Si", 0.8334, 0.0003, 0.5482], ["Si", 0.6662, 0.1675, 0.5476], ["Si", 0.8328, 0.4998, 0.5472], ["Si", 0.0001, 0.8344, 0.5472], ["Si", 0.9991, 0.3332, 0.5479], ["C", 0.1667, 0.5, 0.5336], ["C", 0.3333, 0.8333, 0.5336], ["C", 0.1667, 1.0, 0.5336], ["C", 0.3333, 0.3333, 0.5336], ["C", 0.5, 0.6667, 0.5336], ["C", 0.5, 0.1667, 0.5336], ["C", 0.6667, 0.5, 0.5336], ["C", 0.8333, 0.8333, 0.5336], ["C", 0.6667, 1.0, 0.5336], ["C", 0.8333, 0.3333, 0.5336], ["C", 0.0, 0.6667, 0.5336], ["C", 0.0, 0.1667, 0.5336], ["Si", 0.1667, 0.5, 0.492], ["Si", 0.3333, 0.8333, 0.492], ["Si", 0.1667, 1.0, 0.492], ["Si", 0.3333, 0.3333, 0.492], ["Si", 0.5, 0.6667, 0.492], ["Si", 0.5, 0.1667, 0.492], ["Si", 0.6667, 0.5, 0.492], ["Si", 0.8333, 0.8333, 0.492], ["Si", 0.6667, 1.0, 0.492], ["Si", 0.8333, 0.3333, 0.492], ["Si", 0.0, 0.6667, 0.492], ["Si", 0.0, 0.1667, 0.492], ["C", 0.1667, 0.6667, 0.4781], ["C", 0.3333, 0.0, 0.4781], ["C", 0.1667, 0.1667, 0.4781], ["C", 0.3333, 0.5, 0.4781], ["C", 0.5, 0.8333, 0.4781], ["C", 0.5, 0.3333, 0.4781], ["C", 0.6667, 0.6667, 0.4781], ["C", 0.8333, 0.0, 0.4781], ["C", 0.6667, 0.1667, 0.4781], ["C", 0.8333, 0.5, 0.4781], ["C", 0.0, 0.8333, 0.4781], ["C", 0.0, 0.3333, 0.4781], ["Si", 0.1667, 0.6667, 0.4366], ["Si", 0.3333, 0.0, 0.4366], ["Si", 0.1667, 0.1667, 0.4366], ["Si", 0.3333, 0.5, 0.4366], ["Si", 0.5, 0.8333, 0.4366], ["Si", 0.5, 0.3333, 0.4366], ["Si", 0.6667, 0.6667, 0.4366], ["Si", 0.8333, 0.0, 0.4366], ["Si", 0.6667, 0.1667, 0.4366], ["Si", 0.8333, 0.5, 0.4366], ["Si", 0.0, 0.8333, 0.4366], ["Si", 0.0, 0.3333, 0.4366], ["C", 1.0, 0.5, 0.4229], ["C", 0.1667, 0.8333, 0.4229], ["C", 0.0, 0.0, 0.4229], ["C", 0.1667, 0.3333, 0.4229], ["C", 0.3333, 0.6667, 0.4229], ["C", 0.3333, 0.1667, 0.4229], ["C", 0.5, 0.5, 0.4229], ["C", 0.6667, 0.8333, 0.4229], ["C", 0.5, 1.0, 0.4229], ["C", 0.6667, 0.3333, 0.4229], ["C", 0.8333, 0.6667, 0.4229], ["C", 0.8333, 0.1667, 0.4229], ["Si", 1.0, 0.5, 0.3812], ["Si", 0.1667, 0.8333, 0.3812], ["Si", 0.0, 0.0, 0.3812], ["Si", 0.1667, 0.3333, 0.3812], ["Si", 0.3333, 0.6667, 0.3812], ["Si", 0.3333, 0.1667, 0.3812], ["Si", 0.5, 0.5, 0.3812], ["Si", 0.6667, 0.8333, 0.3812], ["Si", 0.5, 1.0, 0.3812], ["Si", 0.6667, 0.3333, 0.3812], ["Si", 0.8333, 0.6667, 0.3812], ["Si", 0.8333, 0.1667, 0.3812], ["C", 0.1667, 0.6667, 0.3673], ["C", 0.3333, 0.0, 0.3673], ["C", 0.1667, 0.1667, 0.3673], ["C", 0.3333, 0.5, 0.3673], ["C", 0.5, 0.8333, 0.3673], ["C", 0.5, 0.3333, 0.3673], ["C", 0.6667, 0.6667, 0.3673], ["C", 0.8333, 0.0, 0.3673], ["C", 0.6667, 0.1667, 0.3673], ["C", 0.8333, 0.5, 0.3673], ["C", 0.0, 0.8333, 0.3673], ["C", 0.0, 0.3333, 0.3673], ["H", 0.1667, 0.6667, 0.3438], ["H", 0.3333, 0.0, 0.3438], ["H", 0.1667, 0.1667, 0.3438], ["H", 0.3333, 0.5, 0.3438], ["H", 0.5, 0.8333, 0.3438], ["H", 0.5, 0.3333, 0.3438], ["H", 0.6667, 0.6667, 0.3438], ["H", 0.8333, 0.0, 0.3438], ["H", 0.6667, 0.1667, 0.3438], ["H", 0.8333, 0.5, 0.3438], ["H", 0.0, 0.8333, 0.3438], ["H", 0.0, 0.3333, 0.3438], ["Si", 0.9947, 0.4974, 0.0005], ["Si", 0.167, 0.8363, 0.0003], ["Si", 0.0007, 0.0048, 0.9998], ["Si", 0.1618, 0.3344, 0.0016], ["Si", 0.3348, 0.6707, 1.0], ["Si", 0.3302, 0.1728, 0.9996], ["Si", 0.4997, 0.5059, 0.9981], ["Si", 0.6646, 0.8341, 0.9994], ["Si", 0.5022, 0.0024, 0.0001], ["Si", 0.6655, 0.3324, 0.0006], ["Si", 0.8352, 0.6653, 0.9986], ["Si", 0.8314, 0.1694, 0.0019], ["C", 0.1646, 0.6671, 0.013], ["C", 0.3341, 0.0047, 0.0129], ["C", 0.1648, 0.1687, 0.0149], ["C", 0.3323, 0.5017, 0.0135], ["C", 0.5, 0.8359, 0.0144], ["C", 0.4995, 0.3376, 0.0125], ["C", 0.6688, 0.6682, 0.0128], ["C", 0.8324, 0.0008, 0.0133], ["C", 0.6648, 0.1676, 0.0153], ["C", 0.831, 0.5, 0.0143], ["C", 0.999, 0.8355, 0.0129], ["C", 0.9978, 0.3353, 0.0154], ["Si", 0.1664, 0.6666, 0.055], ["Si", 0.3337, 0.001, 0.055], ["Si", 0.1663, 0.1668, 0.0557], ["Si", 0.3337, 0.5005, 0.0551], ["Si", 0.5002, 0.8339, 0.0554], ["Si", 0.4999, 0.3345, 0.0547], ["Si", 0.6671, 0.6666, 0.0546], ["Si", 0.8331, 0.9997, 0.0551], ["Si", 0.6662, 0.1667, 0.0559], ["Si", 0.8327, 0.5, 0.0555], ["Si", 0.9994, 0.8336, 0.0549], ["Si", 0.9997, 0.3339, 0.0561], ["C", 0.1667, 0.5, 0.0691], ["C", 0.3333, 0.8333, 0.0691], ["C", 0.1667, 1.0, 0.0691], ["C", 0.3333, 0.3333, 0.0691], ["C", 0.5, 0.6667, 0.0691], ["C", 0.5, 0.1667, 0.0691], ["C", 0.6667, 0.5, 0.0691], ["C", 0.8333, 0.8333, 0.0691], ["C", 0.6667, 1.0, 0.0691], ["C", 0.8333, 0.3333, 0.0691], ["C", 0.0, 0.6667, 0.0691], ["C", 0.0, 0.1667, 0.0691], ["Si", 0.1667, 0.5, 0.1108], ["Si", 0.3333, 0.8333, 0.1108], ["Si", 0.1667, 1.0, 0.1108], ["Si", 0.3333, 0.3333, 0.1108], ["Si", 0.5, 0.6667, 0.1108], ["Si", 0.5, 0.1667, 0.1108], ["Si", 0.6667, 0.5, 0.1108], ["Si", 0.8333, 0.8333, 0.1108], ["Si", 0.6667, 1.0, 0.1108], ["Si", 0.8333, 0.3333, 0.1108], ["Si", 0.0, 0.6667, 0.1108], ["Si", 0.0, 0.1667, 0.1108], ["C", 0.1667, 0.6667, 0.1246], ["C", 0.3333, 0.0, 0.1246], ["C", 0.1667, 0.1667, 0.1246], ["C", 0.3333, 0.5, 0.1246], ["C", 0.5, 0.8333, 0.1246], ["C", 0.5, 0.3333, 0.1246], ["C", 0.6667, 0.6667, 0.1246], ["C", 0.8333, 0.0, 0.1246], ["C", 0.6667, 0.1667, 0.1246], ["C", 0.8333, 0.5, 0.1246], ["C", 0.0, 0.8333, 0.1246], ["C", 0.0, 0.3333, 0.1246], ["Si", 0.1667, 0.6667, 0.1661], ["Si", 0.3333, 0.0, 0.1661], ["Si", 0.1667, 0.1667, 0.1661], ["Si", 0.3333, 0.5, 0.1661], ["Si", 0.5, 0.8333, 0.1661], ["Si", 0.5, 0.3333, 0.1661], ["Si", 0.6667, 0.6667, 0.1661], ["Si", 0.8333, 0.0, 0.1661], ["Si", 0.6667, 0.1667, 0.1661], ["Si", 0.8333, 0.5, 0.1661], ["Si", 0.0, 0.8333, 0.1661], ["Si", 0.0, 0.3333, 0.1661], ["C", 1.0, 0.5, 0.1799], ["C", 0.1667, 0.8333, 0.1799], ["C", 0.0, 0.0, 0.1799], ["C", 0.1667, 0.3333, 0.1799], ["C", 0.3333, 0.6667, 0.1799], ["C", 0.3333, 0.1667, 0.1799], ["C", 0.5, 0.5, 0.1799], ["C", 0.6667, 0.8333, 0.1799], ["C", 0.5, 1.0, 0.1799], ["C", 0.6667, 0.3333, 0.1799], ["C", 0.8333, 0.6667, 0.1799], ["C", 0.8333, 0.1667, 0.1799], ["Si", 1.0, 0.5, 0.2215], ["Si", 0.1667, 0.8333, 0.2215], ["Si", 0.0, 0.0, 0.2215], ["Si", 0.1667, 0.3333, 0.2215], ["Si", 0.3333, 0.6667, 0.2215], ["Si", 0.3333, 0.1667, 0.2215], ["Si", 0.5, 0.5, 0.2215], ["Si", 0.6667, 0.8333, 0.2215], ["Si", 0.5, 1.0, 0.2215], ["Si", 0.6667, 0.3333, 0.2215], ["Si", 0.8333, 0.6667, 0.2215], ["Si", 0.8333, 0.1667, 0.2215], ["C", 0.1667, 0.6667, 0.2354], ["C", 0.3333, 0.0, 0.2354], ["C", 0.1667, 0.1667, 0.2354], ["C", 0.3333, 0.5, 0.2354], ["C", 0.5, 0.8333, 0.2354], ["C", 0.5, 0.3333, 0.2354], ["C", 0.6667, 0.6667, 0.2354], ["C", 0.8333, 0.0, 0.2354], ["C", 0.6667, 0.1667, 0.2354], ["C", 0.8333, 0.5, 0.2354], ["C", 0.0, 0.8333, 0.2354], ["C", 0.0, 0.3333, 0.2354], ["H", 0.1667, 0.6667, 0.2589], ["H", 0.3333, 0.0, 0.2589], ["H", 0.1667, 0.1667, 0.2589], ["H", 0.3333, 0.5, 0.2589], ["H", 0.5, 0.8333, 0.2589], ["H", 0.5, 0.3333, 0.2589], ["H", 0.6667, 0.6667, 0.2589], ["H", 0.8333, 0.0, 0.2589], ["H", 0.6667, 0.1667, 0.2589], ["H", 0.8333, 0.5, 0.2589], ["H", 0.0, 0.8333, 0.2589], ["H", 0.0, 0.3333, 0.2589], ["O", 0.6201, 0.8014, 0.7631], ["Ti", 0.6196, 0.3453, 0.8825], ["O", 0.3326, 0.57, 0.9137], ["O", 0.2427, 0.7126, 0.7296], ["Ti", 0.9062, 0.5639, 0.9331], ["O", 0.1795, 0.0586, 0.9139], ["O", 0.3121, 0.1883, 0.964], ["Ti", 0.1765, 0.013, 0.6596], ["O", 0.6572, 0.8174, 0.6392], ["O", 0.2076, 0.9445, 0.6958], ["O", 0.1207, 0.5988, 0.7891], ["O", 0.9405, 0.5862, 0.7429], ["B", 0.1068, 0.2849, 0.7582], ["O", 0.3535, 0.6839, 0.9645], ["Ti", 0.4408, 0.4868, 0.844], ["O", 0.0861, 0.0985, 0.8453], ["O", 0.6053, 0.3648, 0.7279], ["Ti", 0.5958, 0.8285, 0.8683], ["O", 0.432, 0.1926, 0.8625], ["O", 0.995, 0.5227, 0.638], ["O", 0.7265, 0.6491, 0.7446], ["O", 0.0166, 0.0244, 0.9634], ["Ti", 0.5954, 0.6123, 0.7735], ["Ti", 0.9728, 0.3165, 0.9365], ["O", 0.4296, 0.4523, 0.7664], ["O", 0.0194, 0.734, 0.9083], ["O", 0.8035, 0.2171, 0.9162], ["Ti", 0.0961, 0.7973, 0.7181], ["O", 0.7019, 0.3513, 0.6408], ["O", 0.1647, 0.4974, 0.6858], ["O", 0.3479, 0.7113, 0.6382], ["Ti", 0.1889, 0.4777, 0.8911], ["O", 0.0145, 0.3333, 0.7659], ["O", 0.5915, 0.4903, 0.8653], ["O", 0.4806, 0.6736, 0.8449], ["O", 0.972, 0.6818, 0.6903], ["Ti", 0.8247, 0.1454, 0.7688], ["O", 0.7751, 0.2902, 0.7573], ["O", 0.098, 0.2795, 0.9136], ["O", 0.1812, 0.182, 0.6901], ["O", 0.169, 0.8602, 0.6381], ["B", 0.4083, 0.8492, 0.6512], ["O", 0.8202, 0.4112, 0.6909], ["O", 0.39, 0.8454, 0.6805], ["O", 0.8266, 0.6697, 0.6364], ["O", 0.1681, 0.621, 0.8669], ["O", 0.2535, 0.1458, 0.7393], ["Ti", 0.4949, 0.6787, 0.9414], ["Ti", 0.7533, 0.2274, 0.6732], ["O", 0.135, 0.206, 0.7783], ["Ti", 0.9408, 0.477, 0.7721], ["O", 0.5396, 0.1662, 0.9081], ["Ti", 0.4191, 0.0215, 0.879], ["Ti", 0.171, 0.8955, 0.9272], ["O", 0.1435, 0.3218, 0.6397], ["O", 0.4814, 0.1946, 0.7712], ["O", 0.2363, 0.9322, 0.8542], ["O", 0.3728, 0.3158, 0.8186], ["Ti", 0.6514, 0.1703, 0.9415], ["O", 0.8268, 0.1803, 0.9664], ["Ti", 0.8647, 0.5491, 0.6591], ["B", 0.553, 0.8826, 0.7688], ["O", 0.5205, 0.0159, 0.9642], ["Ti", 0.9118, 0.0059, 0.8256], ["O", 0.6481, 0.8217, 0.964], ["Ti", 0.3197, 0.6646, 0.6957], ["Ti", 0.2447, 0.7527, 0.769], ["O", 0.3254, 0.1554, 0.6391], ["Ti", 0.7929, 0.8531, 0.7319], ["Ti", 0.3572, 0.2558, 0.778], ["O", 0.6675, 0.3188, 0.9646], ["O", 0.618, 0.0234, 0.7597], ["O", 0.4263, 0.8197, 0.7836], ["O", 0.7784, 0.8985, 0.852], ["O", 0.5104, 0.5266, 0.6399], ["O", 0.7979, 0.1578, 0.639], ["O", 0.9846, 0.8833, 0.7332], ["O", 0.3038, 0.8792, 0.9062], ["O", 0.17, 0.8406, 0.9645], ["Ti", 0.7677, 0.5225, 0.7165], ["O", 0.5354, 0.9643, 0.8645], ["O", 0.7466, 0.4641, 0.9124], ["Ti", 0.7687, 0.5369, 0.833], ["O", 0.4707, 0.636, 0.6942], ["O", 0.7418, 0.3728, 0.8542], ["O", 0.94, 0.9089, 0.7947], ["O", 0.4847, 0.9795, 0.6372], ["O", 0.8532, 0.6499, 0.9629], ["Ti", 0.5969, 0.1984, 0.7394], ["Ti", 0.1579, 0.1738, 0.9417], ["O", 0.1676, 0.867, 0.7615], ["O", 0.137, 0.3203, 0.9659], ["O", 0.8366, 0.1069, 0.8068], ["O", 0.5907, 0.7796, 0.9056], ["O", 0.8824, 0.0468, 0.7466], ["O", 0.2766, 0.4099, 0.8639], ["O", 0.4984, 0.5281, 0.9622], ["O", 0.6394, 0.5856, 0.8107], ["O", 0.7, 0.5707, 0.6847], ["O", 0.9761, 0.4788, 0.9646], ["B", 0.2035, 0.2058, 0.7195], ["O", 0.8286, 0.4894, 0.8003], ["Ti", 0.1047, 0.7422, 0.8686], ["Ti", 0.2602, 0.12, 0.8372], ["Ti", 0.6169, 0.6733, 0.6671], ["O", 0.02, 0.0031, 0.6399], ["O", 0.2366, 0.0613, 0.799], ["O", 0.9148, 0.2261, 0.6889], ["O", 0.6171, 0.1356, 0.7019], ["Ti", 0.0988, 0.3078, 0.6787], ["O", 0.1597, 0.3037, 0.7296], ["Ti", 0.0857, 0.9934, 0.768], ["O", 0.0253, 0.4799, 0.9136], ["O", 0.9358, 0.6805, 0.8481], ["O", 0.7472, 0.8401, 0.6963]]}, "structure_after_r2scan": {"lattice_angstrom": [[9.228, 5.328, 0.0], [-9.228, 5.328, 0.0], [0.0, 0.0, 45.468]], "sites_fractional": [["Si", 0.0006, 0.5029, 0.6017], ["Si", 0.1673, 0.8354, 0.6016], ["Si", 0.004, 0.0004, 0.6039], ["Si", 0.1635, 0.3297, 0.6033], ["Si", 0.3361, 0.6717, 0.6025], ["Si", 0.3351, 0.1657, 0.6021], ["Si", 0.5021, 0.5024, 0.6035], ["Si", 0.6678, 0.8305, 0.6034], ["Si", 0.4989, 0.9975, 0.6009], ["Si", 0.6698, 0.3367, 0.6026], ["Si", 0.8321, 0.6677, 0.6012], ["Si", 0.8286, 0.1658, 0.6041], ["C", 0.1688, 0.6685, 0.5889], ["C", 0.3343, 0.0002, 0.5877], ["C", 0.168, 0.1669, 0.589], ["C", 0.332, 0.5003, 0.5909], ["C", 0.5033, 0.8332, 0.5882], ["C", 0.5009, 0.3348, 0.5898], ["C", 0.6661, 0.6664, 0.588], ["C", 0.8352, 0.0008, 0.591], ["C", 0.6648, 0.1669, 0.5891], ["C", 0.8345, 0.502, 0.5877], ["C", 0.9998, 0.8339, 0.5887], ["C", 0.998, 0.3326, 0.5899], ["Si", 0.1671, 0.6671, 0.5473], ["Si", 0.3334, 0.0001, 0.5469], ["Si", 0.1666, 0.1664, 0.5476], ["Si", 0.3331, 0.5001, 0.5481], ["Si", 0.5008, 0.833, 0.5471], ["Si", 0.5002, 0.3337, 0.5477], ["Si", 0.6663, 0.6665, 0.5471], ["Si", 0.8338, 0.0001, 0.5483], ["Si", 0.6663, 0.1668, 0.5475], ["Si", 0.8333, 0.5003, 0.5469], ["Si", 0.9998, 0.8336, 0.5473], ["Si", 0.9992, 0.3327, 0.5478], ["C", 0.1667, 0.5, 0.5336], ["C", 0.3333, 0.8333, 0.5336], ["C", 0.1667, 1.0, 0.5336], ["C", 0.3333, 0.3333, 0.5336], ["C", 0.5, 0.6667, 0.5336], ["C", 0.5, 0.1667, 0.5336], ["C", 0.6667, 0.5, 0.5336], ["C", 0.8333, 0.8333, 0.5336], ["C", 0.6667, 1.0, 0.5336], ["C", 0.8333, 0.3333, 0.5336], ["C", 0.0, 0.6667, 0.5336], ["C", 0.0, 0.1667, 0.5336], ["Si", 0.1667, 0.5, 0.492], ["Si", 0.3333, 0.8333, 0.492], ["Si", 0.1667, 1.0, 0.492], ["Si", 0.3333, 0.3333, 0.492], ["Si", 0.5, 0.6667, 0.492], ["Si", 0.5, 0.1667, 0.492], ["Si", 0.6667, 0.5, 0.492], ["Si", 0.8333, 0.8333, 0.492], ["Si", 0.6667, 1.0, 0.492], ["Si", 0.8333, 0.3333, 0.492], ["Si", 0.0, 0.6667, 0.492], ["Si", 0.0, 0.1667, 0.492], ["C", 0.1667, 0.6667, 0.4781], ["C", 0.3333, 0.0, 0.4781], ["C", 0.1667, 0.1667, 0.4781], ["C", 0.3333, 0.5, 0.4781], ["C", 0.5, 0.8333, 0.4781], ["C", 0.5, 0.3333, 0.4781], ["C", 0.6667, 0.6667, 0.4781], ["C", 0.8333, 0.0, 0.4781], ["C", 0.6667, 0.1667, 0.4781], ["C", 0.8333, 0.5, 0.4781], ["C", 0.0, 0.8333, 0.4781], ["C", 0.0, 0.3333, 0.4781], ["Si", 0.1667, 0.6667, 0.4366], ["Si", 0.3333, 0.0, 0.4366], ["Si", 0.1667, 0.1667, 0.4366], ["Si", 0.3333, 0.5, 0.4366], ["Si", 0.5, 0.8333, 0.4366], ["Si", 0.5, 0.3333, 0.4366], ["Si", 0.6667, 0.6667, 0.4366], ["Si", 0.8333, 0.0, 0.4366], ["Si", 0.6667, 0.1667, 0.4366], ["Si", 0.8333, 0.5, 0.4366], ["Si", 0.0, 0.8333, 0.4366], ["Si", 0.0, 0.3333, 0.4366], ["C", 1.0, 0.5, 0.4229], ["C", 0.1667, 0.8333, 0.4229], ["C", 0.0, 0.0, 0.4229], ["C", 0.1667, 0.3333, 0.4229], ["C", 0.3333, 0.6667, 0.4229], ["C", 0.3333, 0.1667, 0.4229], ["C", 0.5, 0.5, 0.4229], ["C", 0.6667, 0.8333, 0.4229], ["C", 0.5, 1.0, 0.4229], ["C", 0.6667, 0.3333, 0.4229], ["C", 0.8333, 0.6667, 0.4229], ["C", 0.8333, 0.1667, 0.4229], ["Si", 1.0, 0.5, 0.3812], ["Si", 0.1667, 0.8333, 0.3812], ["Si", 0.0, 0.0, 0.3812], ["Si", 0.1667, 0.3333, 0.3812], ["Si", 0.3333, 0.6667, 0.3812], ["Si", 0.3333, 0.1667, 0.3812], ["Si", 0.5, 0.5, 0.3812], ["Si", 0.6667, 0.8333, 0.3812], ["Si", 0.5, 1.0, 0.3812], ["Si", 0.6667, 0.3333, 0.3812], ["Si", 0.8333, 0.6667, 0.3812], ["Si", 0.8333, 0.1667, 0.3812], ["C", 0.1667, 0.6667, 0.3673], ["C", 0.3333, 0.0, 0.3673], ["C", 0.1667, 0.1667, 0.3673], ["C", 0.3333, 0.5, 0.3673], ["C", 0.5, 0.8333, 0.3673], ["C", 0.5, 0.3333, 0.3673], ["C", 0.6667, 0.6667, 0.3673], ["C", 0.8333, 0.0, 0.3673], ["C", 0.6667, 0.1667, 0.3673], ["C", 0.8333, 0.5, 0.3673], ["C", 0.0, 0.8333, 0.3673], ["C", 0.0, 0.3333, 0.3673], ["H", 0.1667, 0.6667, 0.3438], ["H", 0.3333, 0.0, 0.3438], ["H", 0.1667, 0.1667, 0.3438], ["H", 0.3333, 0.5, 0.3438], ["H", 0.5, 0.8333, 0.3438], ["H", 0.5, 0.3333, 0.3438], ["H", 0.6667, 0.6667, 0.3438], ["H", 0.8333, 0.0, 0.3438], ["H", 0.6667, 0.1667, 0.3438], ["H", 0.8333, 0.5, 0.3438], ["H", 0.0, 0.8333, 0.3438], ["H", 0.0, 0.3333, 0.3438], ["Si", 0.9954, 0.4949, 0.0006], ["Si", 0.1672, 0.8332, 0.0005], ["Si", 0.0005, 0.0012, 1.0], ["Si", 0.1621, 0.3309, 0.0011], ["Si", 0.3352, 0.6673, 0.9997], ["Si", 0.3305, 0.1696, 0.9999], ["Si", 0.5, 0.5018, 0.9989], ["Si", 0.6646, 0.831, 0.9994], ["Si", 0.5017, 0.9991, 0.0003], ["Si", 0.6649, 0.3292, 0.0007], ["Si", 0.8348, 0.6622, 0.9987], ["Si", 0.8315, 0.1662, 0.002], ["C", 0.1653, 0.6645, 0.0128], ["C", 0.3339, 0.0018, 0.0128], ["C", 0.1649, 0.166, 0.0148], ["C", 0.332, 0.4985, 0.0133], ["C", 0.4998, 0.8329, 0.0143], ["C", 0.4996, 0.3344, 0.0128], ["C", 0.669, 0.6658, 0.0128], ["C", 0.8323, 0.9981, 0.0132], ["C", 0.665, 0.1649, 0.0153], ["C", 0.8312, 0.4972, 0.0141], ["C", 0.999, 0.8324, 0.0128], ["C", 0.9984, 0.3326, 0.015], ["Si", 0.1665, 0.666, 0.055], ["Si", 0.3336, 0.0006, 0.055], ["Si", 0.1663, 0.1664, 0.0557], ["Si", 0.3332, 0.4997, 0.055], ["Si", 0.5001, 0.8333, 0.0553], ["Si", 0.4998, 0.3338, 0.055], ["Si", 0.6673, 0.6663, 0.0547], ["Si", 0.833, 0.9992, 0.0551], ["Si", 0.6662, 0.1662, 0.056], ["Si", 0.8327, 0.4995, 0.0554], ["Si", 0.9993, 0.833, 0.055], ["Si", 0.9998, 0.3334, 0.0559], ["C", 0.1667, 0.5, 0.0691], ["C", 0.3333, 0.8333, 0.0691], ["C", 0.1667, 1.0, 0.0691], ["C", 0.3333, 0.3333, 0.0691], ["C", 0.5, 0.6667, 0.0691], ["C", 0.5, 0.1667, 0.0691], ["C", 0.6667, 0.5, 0.0691], ["C", 0.8333, 0.8333, 0.0691], ["C", 0.6667, 1.0, 0.0691], ["C", 0.8333, 0.3333, 0.0691], ["C", 0.0, 0.6667, 0.0691], ["C", 0.0, 0.1667, 0.0691], ["Si", 0.1667, 0.5, 0.1108], ["Si", 0.3333, 0.8333, 0.1108], ["Si", 0.1667, 1.0, 0.1108], ["Si", 0.3333, 0.3333, 0.1108], ["Si", 0.5, 0.6667, 0.1108], ["Si", 0.5, 0.1667, 0.1108], ["Si", 0.6667, 0.5, 0.1108], ["Si", 0.8333, 0.8333, 0.1108], ["Si", 0.6667, 1.0, 0.1108], ["Si", 0.8333, 0.3333, 0.1108], ["Si", 0.0, 0.6667, 0.1108], ["Si", 0.0, 0.1667, 0.1108], ["C", 0.1667, 0.6667, 0.1246], ["C", 0.3333, 0.0, 0.1246], ["C", 0.1667, 0.1667, 0.1246], ["C", 0.3333, 0.5, 0.1246], ["C", 0.5, 0.8333, 0.1246], ["C", 0.5, 0.3333, 0.1246], ["C", 0.6667, 0.6667, 0.1246], ["C", 0.8333, 0.0, 0.1246], ["C", 0.6667, 0.1667, 0.1246], ["C", 0.8333, 0.5, 0.1246], ["C", 0.0, 0.8333, 0.1246], ["C", 0.0, 0.3333, 0.1246], ["Si", 0.1667, 0.6667, 0.1661], ["Si", 0.3333, 0.0, 0.1661], ["Si", 0.1667, 0.1667, 0.1661], ["Si", 0.3333, 0.5, 0.1661], ["Si", 0.5, 0.8333, 0.1661], ["Si", 0.5, 0.3333, 0.1661], ["Si", 0.6667, 0.6667, 0.1661], ["Si", 0.8333, 0.0, 0.1661], ["Si", 0.6667, 0.1667, 0.1661], ["Si", 0.8333, 0.5, 0.1661], ["Si", 0.0, 0.8333, 0.1661], ["Si", 0.0, 0.3333, 0.1661], ["C", 1.0, 0.5, 0.1799], ["C", 0.1667, 0.8333, 0.1799], ["C", 0.0, 0.0, 0.1799], ["C", 0.1667, 0.3333, 0.1799], ["C", 0.3333, 0.6667, 0.1799], ["C", 0.3333, 0.1667, 0.1799], ["C", 0.5, 0.5, 0.1799], ["C", 0.6667, 0.8333, 0.1799], ["C", 0.5, 1.0, 0.1799], ["C", 0.6667, 0.3333, 0.1799], ["C", 0.8333, 0.6667, 0.1799], ["C", 0.8333, 0.1667, 0.1799], ["Si", 1.0, 0.5, 0.2215], ["Si", 0.1667, 0.8333, 0.2215], ["Si", 0.0, 0.0, 0.2215], ["Si", 0.1667, 0.3333, 0.2215], ["Si", 0.3333, 0.6667, 0.2215], ["Si", 0.3333, 0.1667, 0.2215], ["Si", 0.5, 0.5, 0.2215], ["Si", 0.6667, 0.8333, 0.2215], ["Si", 0.5, 1.0, 0.2215], ["Si", 0.6667, 0.3333, 0.2215], ["Si", 0.8333, 0.6667, 0.2215], ["Si", 0.8333, 0.1667, 0.2215], ["C", 0.1667, 0.6667, 0.2354], ["C", 0.3333, 0.0, 0.2354], ["C", 0.1667, 0.1667, 0.2354], ["C", 0.3333, 0.5, 0.2354], ["C", 0.5, 0.8333, 0.2354], ["C", 0.5, 0.3333, 0.2354], ["C", 0.6667, 0.6667, 0.2354], ["C", 0.8333, 0.0, 0.2354], ["C", 0.6667, 0.1667, 0.2354], ["C", 0.8333, 0.5, 0.2354], ["C", 0.0, 0.8333, 0.2354], ["C", 0.0, 0.3333, 0.2354], ["H", 0.1667, 0.6667, 0.2589], ["H", 0.3333, 0.0, 0.2589], ["H", 0.1667, 0.1667, 0.2589], ["H", 0.3333, 0.5, 0.2589], ["H", 0.5, 0.8333, 0.2589], ["H", 0.5, 0.3333, 0.2589], ["H", 0.6667, 0.6667, 0.2589], ["H", 0.8333, 0.0, 0.2589], ["H", 0.6667, 0.1667, 0.2589], ["H", 0.8333, 0.5, 0.2589], ["H", 0.0, 0.8333, 0.2589], ["H", 0.0, 0.3333, 0.2589], ["O", 0.6436, 0.775, 0.7635], ["Ti", 0.6364, 0.3194, 0.8831], ["O", 0.3387, 0.5495, 0.9142], ["O", 0.2549, 0.6903, 0.7262], ["Ti", 0.9075, 0.5583, 0.9344], ["O", 0.1832, 0.0445, 0.9143], ["O", 0.3145, 0.1833, 0.964], ["Ti", 0.184, 0.0036, 0.6589], ["O", 0.6631, 0.8099, 0.6393], ["O", 0.2066, 0.9176, 0.694], ["O", 0.1459, 0.5674, 0.7867], ["O", 0.9541, 0.5525, 0.7431], ["B", 0.1274, 0.2562, 0.7588], ["O", 0.3542, 0.6752, 0.964], ["Ti", 0.4497, 0.4546, 0.8449], ["O", 0.1057, 0.0699, 0.8462], ["O", 0.632, 0.3362, 0.7293], ["Ti", 0.6092, 0.7968, 0.8682], ["O", 0.4524, 0.1629, 0.8605], ["O", 0.9949, 0.5171, 0.6375], ["O", 0.7463, 0.6249, 0.7441], ["O", 0.0155, 0.017, 0.9635], ["Ti", 0.6191, 0.5864, 0.7742], ["Ti", 0.9783, 0.3106, 0.9359], ["O", 0.4547, 0.4259, 0.7665], ["O", 0.0234, 0.721, 0.9087], ["O", 0.808, 0.2162, 0.9159], ["Ti", 0.1073, 0.7702, 0.7167], ["O", 0.6932, 0.3572, 0.6382], ["O", 0.1837, 0.4746, 0.6858], ["O", 0.3504, 0.7055, 0.639], ["Ti", 0.1974, 0.4562, 0.8915], ["O", 0.0344, 0.3024, 0.7669], ["O", 0.6042, 0.4576, 0.8646], ["O", 0.4993, 0.6445, 0.8436], ["O", 0.9696, 0.6499, 0.6917], ["Ti", 0.8451, 0.1162, 0.7717], ["O", 0.7962, 0.2599, 0.7601], ["O", 0.0968, 0.2619, 0.913], ["O", 0.2121, 0.1713, 0.6903], ["O", 0.1741, 0.8521, 0.6374], ["B", 0.417, 0.8467, 0.6514], ["O", 0.8265, 0.3788, 0.6886], ["O", 0.4093, 0.8428, 0.6809], ["O", 0.8216, 0.6618, 0.6376], ["O", 0.1877, 0.601, 0.8658], ["O", 0.2834, 0.1253, 0.739], ["Ti", 0.4979, 0.6671, 0.9425], ["Ti", 0.7806, 0.1941, 0.6786], ["O", 0.1525, 0.172, 0.7782], ["Ti", 0.961, 0.4478, 0.7724], ["O", 0.5432, 0.1401, 0.9081], ["Ti", 0.4335, 0.994, 0.879], ["Ti", 0.1763, 0.8827, 0.9269], ["O", 0.1489, 0.3092, 0.6391], ["O", 0.5051, 0.1721, 0.7739], ["O", 0.2518, 0.9043, 0.8536], ["O", 0.3841, 0.2879, 0.8188], ["Ti", 0.6579, 0.1647, 0.9432], ["O", 0.8267, 0.1747, 0.9661], ["Ti", 0.8456, 0.5153, 0.6572], ["B", 0.5734, 0.8525, 0.7695], ["O", 0.5194, 0.0098, 0.9643], ["Ti", 0.9306, 0.9711, 0.8277], ["O", 0.6491, 0.8165, 0.9638], ["Ti", 0.3393, 0.6527, 0.6914], ["Ti", 0.2619, 0.7219, 0.766], ["O", 0.3296, 0.1483, 0.6381], ["Ti", 0.8129, 0.8292, 0.7319], ["Ti", 0.3778, 0.2305, 0.7781], ["O", 0.6656, 0.3135, 0.9646], ["O", 0.6383, 0.9963, 0.7635], ["O", 0.4399, 0.7812, 0.7814], ["O", 0.7943, 0.8625, 0.8534], ["O", 0.5158, 0.5181, 0.6394], ["O", 0.8073, 0.1628, 0.6397], ["O", 0.0039, 0.862, 0.7344], ["O", 0.3022, 0.8532, 0.9051], ["O", 0.1704, 0.8334, 0.9645], ["Ti", 0.785, 0.5008, 0.7165], ["O", 0.5484, 0.9327, 0.8649], ["O", 0.7528, 0.4478, 0.9127], ["Ti", 0.7911, 0.5098, 0.834], ["O", 0.492, 0.6313, 0.6923], ["O", 0.7648, 0.3487, 0.8559], ["O", 0.9575, 0.8766, 0.7956], ["O", 0.4875, 0.9751, 0.637], ["O", 0.8515, 0.6449, 0.9627], ["Ti", 0.6177, 0.1703, 0.7424], ["Ti", 0.159, 0.1615, 0.942], ["O", 0.184, 0.8374, 0.7611], ["O", 0.1381, 0.3126, 0.9653], ["O", 0.8613, 0.0768, 0.8095], ["O", 0.599, 0.7476, 0.9051], ["O", 0.8942, 0.02, 0.747], ["O", 0.2904, 0.3843, 0.8655], ["O", 0.5012, 0.5194, 0.9627], ["O", 0.6668, 0.5593, 0.8104], ["O", 0.7009, 0.539, 0.6855], ["O", 0.9774, 0.4748, 0.9643], ["B", 0.2331, 0.1883, 0.7201], ["O", 0.8571, 0.4639, 0.8019], ["Ti", 0.1236, 0.7201, 0.8708], ["Ti", 0.2784, 0.0892, 0.837], ["Ti", 0.6407, 0.662, 0.6649], ["O", 0.0278, 0.999, 0.6401], ["O", 0.2597, 0.0322, 0.7989], ["O", 0.9405, 0.1931, 0.6914], ["O", 0.6396, 0.1013, 0.7064], ["Ti", 0.1241, 0.2895, 0.6784], ["O", 0.1863, 0.283, 0.7308], ["Ti", 0.1044, 0.9616, 0.7696], ["O", 0.0395, 0.473, 0.9132], ["O", 0.9545, 0.6564, 0.8494], ["O", 0.7729, 0.8192, 0.6958]]}, "definitions": "The barrier for holes is the channel's valence edge less the insulator's, and that for electrons is the insulator's conduction edge less the channel's. By our own rule, the glass's valence edge passes over one filled level for every 20 anions, which in oxides usually puts it 0.2 to 0.7 eV under the highest, and with nitrogen can put it further. Its conduction edge passes over up to as many empty levels that are spread over fewer than ten atoms.", "run_times": ["r²SCAN and HSE06 on the channel's crystal (8 atoms): 8 s on 16 vCPUs (Intel Xeon).", "melt, quench and vibrations of the glass with PET-MAD, 6 runs (106 atoms): 2,119 to 2,227 s each on 4 vCPUs (AMD EPYC).", "r²SCAN relaxation of the glass in the DFT code, 6 runs (106 atoms): 169 to 763 s each on 16 vCPUs (AMD EPYC, Intel Xeon).", "levels of the glass in the DFT code, once with HSE06 and twice with dielectric-dependent PBE0, 6 runs (106 atoms): 281 to 658 s each on 16 vCPUs (AMD EPYC, Intel Xeon).", "melt and quench of the insulator on the channel with PET-MAD, 10 runs (283 atoms): 676 to 2,225 s each on 16 vCPUs (AMD EPYC, Intel Xeon).", "r²SCAN relaxation of the stack in the DFT code, 10 runs (379 atoms): 234 to 877 s each on 16 vCPUs (AMD EPYC, Intel Xeon)."]}